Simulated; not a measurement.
{"formula": "BiTa3O9", "space_group": "P2_1/m", "property": "effective masses", "method": {"name": "r²SCAN without spin–orbit coupling or phonons, as the bare bands' conductivity masses, averaged over each edge's carriers at 300 K", "program": "The DFT code and BoltzTraP2 26.3.1", "known_error": "Without spin–orbit coupling, masses in compounds of Tl, Pb, Bi, Po or At can be far off, and in our tests on two lead chalcogenides were about four times the measured ones or more."}, "notes": ["A carrier's mass is the harmonic mean over directions.", "The distance to the next band is the least at one k-point, among the states within 0.1 eV of the edge.", "Spin–orbit coupling on its heavy atoms can change the masses markedly.", "Coordinates of k are in the reciprocal axes of the conventional cell.", "The remaining notes are on the crystal's structure and ground state.", "With spin–orbit coupling a gap in r²SCAN is usually too narrow, so it needn't be nearer the real one than the gap without."], "structure": {"cell": {"a": 5.393, "b": 7.545, "c": 8.25, "beta": 92.55}, "sites": [["Bi", "2e", 0.0409, 0.25, 0.438], ["Ta", "2a", 0, 0, 0], ["Ta", "4f", 0.4729, 0.0062, 0.6995], ["O", "2e", 0.087, 0.25, 0.9838], ["O", "2e", 0.3518, 0.25, 0.6601], ["O", "2e", 0.435, 0.25, 0.3122], ["O", "4f", 0.1573, 0.5563, 0.789], ["O", "4f", 0.2664, 0.537, 0.4681], ["O", "4f", 0.3176, 0.55, 0.1228]], "relaxed_in": "r²SCAN", "starting_structure": "a calculated one from the Alexandria database"}, "values": {"electron_mass_mₑ": 1.1, "electron_masses_by_direction_mₑ": {"along b": 0.63, "along [10−1]": 1.1, "at 23° from [101]": 3.0}, "electron_density_of_states_mass_mₑ": 1.4, "effective_density_of_conduction_states_at_300_K_per_cm3": 4.1e+19, "conduction_bottom_at": "zone-boundary point k = (0, 0, 0.5)", "distance_to_the_next_conduction_band_eV": 0.08, "hole_mass_mₑ": 2.2, "hole_masses_by_direction_mₑ": {"along b": 1.7, "at 21° from [10−1]": 2.2, "at 3° from [101]": 3.1}, "hole_density_of_states_mass_mₑ": 3.7, "effective_density_of_valence_states_at_300_K_per_cm3": 1.8e+20, "valence_top_at": "zone-boundary point k = (0.5, 0, 0)", "distance_to_the_next_valence_band_eV": 0.15}, "ground_state": {"method": "r²SCAN", "program": "dft", "energy_above_hull_meV_per_atom": 11, "magnetic_order": "none"}, "notes_on_the_results": {"notes": ["The valence band comes within 0.02 eV of its top at the zone-boundary point k = (0, 0, 0.5) too.", "The remaining notes are on the crystal's structure and ground state.", "Without spin–orbit coupling, a wide gap in r²SCAN of an oxide of Bi is typically within about 10% of the measured edge of absorption."]}, "run_times": {"this_property": ["r²SCAN single point with band energies, 5 runs (26 atoms, 24 k-points): from 12 s (bands at 53 k-points) to 35 s (bands at 320 k-points) on 16 vCPUs (AMD EPYC), summing to 2.0 min.", "BoltzTraP2, band interpolation and Boltzmann transport (26 atoms, 7 bands, 558 irreducible k-points): 6 s on 4 vCPUs (AMD EPYC).", "Together these used 33 vCPU-minutes."]}}